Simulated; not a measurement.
{"formula": "BaAgBiSe3", "space_group": "P2_1/m", "property": "large polarons", "method": {"name": "r²SCAN+rVV10, by Fröhlich's model and Feynman's solution of it, from the band masses, the Born charges and the vibrations at Γ, with the response to a field in r²SCAN", "program": "dft", "known_error": "In our tests on six simple semiconductors and halides, the electrons' coupling lay within 20% of the value that follows from measurements in five (listed by Devreese, arXiv:cond-mat/0004497) and was half of it in CuCl (whose measured phonon we took from memory), and holes, edges of d or f bands and compounds of Pb, Bi or Po weren't tested."}, "notes": ["Spin–orbit coupling is left out. Where an edge is made of the levels of Bi or Se, other than s levels, it can change that carrier's mass severalfold, and the other values change with the mass.", "Masses are in electron masses, at the polar phonons' energy from each band edge, and α is the Fröhlich coupling. The model leaves out short-range forces, which can trap a carrier whatever its α.", "Here k is in the reciprocal vectors of the cell that is given.", "The remaining notes are on the crystal's structure and ground state.", "r²SCAN+rVV10 puts Cu's and Ag's filled d levels too high, so such a compound's gap is typically 0.6 to 1.1 eV too narrow, and can close.", "With spin–orbit coupling a gap in r²SCAN+rVV10 is usually too narrow, so it needn't be nearer the real one than the gap without."], "caution": "Some of these results are doubtful; see the notes after them.", "values": {"electron_frohlich_coupling": 1.51, "electron_polaron_binding_meV": 30, "electron_polaron_mass_m_e": 0.47, "hole_frohlich_coupling": 3.1, "hole_polaron_binding_meV": 63, "hole_polaron_mass_m_e": null, "mean_longitudinal_polar_phonon_meV": 19}, "structure": {"cell": {"a": 8.703, "b": 4.304, "c": 9.486, "beta": 105.05}, "sites": [["Ag", "2e", 0.0828, 0.25, 0.0867], ["Ba", "2e", 0.2004, 0.25, 0.7516], ["Bi", "2e", 0.6769, 0.25, 0.6541], ["Se", "2e", 0.1002, 0.25, 0.3778], ["Se", "2e", 0.5547, 0.25, 0.3395], ["Se", "2e", 0.7536, 0.25, 0.9782]], "relaxed_in": "r²SCAN+rVV10", "starting_structure": "a calculated one from the Alexandria database"}, "ground_state": {"method": "r²SCAN+rVV10", "program": "dft", "energy_above_hull_meV_per_atom": 8, "magnetic_order": "none"}, "notes_on_the_results": {"notes": ["ε∞ is 8.61 and ε₀ is 31.6, and 1/ε∞ − 1/ε₀, as a mean over directions, is 0.0820. The longitudinal polar modes that screen most lie between 14 and 22 meV.", "Electrons, at the zone-boundary point k = (0.5, 0, −0.5): the conductivity mass is 0.31, and α uses ⟨√m⟩² = 0.49. Summed over the polar modes, α is 1.51, and with a mean phonon of 19 meV the length √(ħ/2mω) is 20.0 Å. The polaron is bound by 29.9 meV, and its mass is 0.47. With the band's anisotropy, the coupling adds to the polaron's mass, to first order, as α = 2.28 would in a round band. By direction and band, the masses run from about 0.14 to 11 or more, so one mass stands for them only roughly.", "Holes, at Γ: the conductivity mass is 1.1, and α uses ⟨√m⟩² = 2.1. Summed over the polar modes, α is 3.10, and with a mean phonon of 20 meV the length √(ħ/2mω) is 9.7 Å. The polaron is bound by 63.1 meV, and its mass is 4.5. With the band's anisotropy, the coupling adds to the polaron's mass, to first order, as α = 5.59 would in a round band. By direction and band, the masses run from about 0.35 to 140 or more, so one mass stands for them only roughly. The polaron's mass counts as no value, since at so strong a coupling it rises steeply with any error in α, and the carrier may trap itself.", "Each band within 0.12 eV of an edge is calculated out to 0.4 Å⁻¹ from it, and interpolated smoothly between the calculated directions. The conductivity mass is from the carriers' mean squared speed in those bands, by Boltzmann's weights. Their kT is set to two fifths of the phonons' energy, so that a parabolic band's current would be carried at that energy.", "For the coupling and the range of masses, a band is taken as a parabola in each direction, which understates α and the polaron's mass where it flattens further out. Where it doesn't reach the phonons' energy, the parabola is fitted where it comes nearest to that, and is rough. In the coupling, a split-off band counts by its Boltzmann factor at 300 K, or is left out if it's over 0.04 eV away and flat in some direction. A polaron's mass is the conductivity mass times the factor that Feynman's whole solution gives for the ellipsoid that best fits its band.", "With so narrow a calculated gap, ε∞ and a light band's mass can be far off, and the polarons' values with them."]}, "run_times": {"this_property": ["r²SCAN+rVV10 finite-difference Γ-point phonons with their ground state (12 atoms, 72 k-points): 3.4 min on 16 vCPUs (Intel Xeon).", "r²SCAN DFPT permittivity and Born charges with their ground state (12 atoms, 72 k-points, further k-points of its own for the field's response): 78 s on 16 vCPUs (AMD EPYC).", "r²SCAN+rVV10 single point with band energies, 2 runs (12 atoms, 30 k-points, bands at 105 k-points): 20 to 22 s each on 16 vCPUs (Intel Xeon).", "r²SCAN+rVV10 single point with band energies, 4 runs (12 atoms, 30 k-points): from 17 s (bands at 10 k-points) to 53 s (bands at 20 k-points) on 4 vCPUs (Intel Xeon), summing to 1.9 min.", "r²SCAN+rVV10 single point with band energies (12 atoms, 30 k-points, bands at 338 k-points): 1.9 min on 4 vCPUs (Intel Xeon).", "Together these used 1.7 vCPU-hours."]}}